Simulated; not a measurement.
{"formula": "RbCaIBr2", "space_group": "P4mm", "property": "Bader charges", "method": {"name": "r²SCAN+rVV10, with Bader's analysis of the density", "program": "our DFT code", "known_error": "In our tests on over 100 crystals, our DFT code's and VASP's mean charges of an element differed by 0.01 e in the median, and by about 0.3 e at most, in perchlorates, where our DFT code's match a calculation with all the electrons."}, "notes": ["A Bader charge is not an oxidation state: in a salt it's usually smaller, and in an alloy it also counts how the atoms share the space.", "Our own script averages the atoms' charges, and gives any maximum of the density on a bond between two like atoms of a non-metal or metalloid to those atoms.", "The values leave out spin–orbit coupling.", "The remaining notes are on the crystal's structure and ground state.", "The gap of a halide in r²SCAN+rVV10 is typically 25 to 35% too narrow, by our tests.", "With spin–orbit coupling a gap in r²SCAN+rVV10 is usually too narrow, so it needn't be nearer the real one than the gap without."], "structure": {"cell": {"a": 5.627, "c": 6.216}, "sites": [["Rb", "1a", 0, 0, 0], ["Ca", "1b", 0.5, 0.5, 0.4], ["I", "1b", 0.5, 0.5, 0.8943], ["Br", "2c", 0.5, 0, 0.3755]], "relaxed_in": "r²SCAN+rVV10", "starting_structure": "a calculated one, made by putting other elements into a structure from the Materials Project or the Crystallography Open Database and relaxing it with the learned potential PET-OMat"}, "values": {"mean_charges_e": {"Rb": 0.88, "Ca": 1.54, "I": -0.79, "Br": -0.82}, "mean_basin_volumes_Å3": {"Rb": 32.0, "Ca": 13.5, "I": 58.0, "Br": 43.1}}, "ground_state": {"method": "r²SCAN+rVV10", "program": "our DFT code", "energy_above_hull_meV_per_atom": 46, "magnetic_order": "none"}, "notes_on_the_results": {"notes": ["The basins leave out 4% of the cell, where the density is under 0.001 electrons per bohr³."]}, "run_times": {"this_property": ["Our DFT code, r²SCAN+rVV10 single point with Bader charges (5 atoms, 192 k-points): 13 s on 4 vCPUs (Intel Xeon)."]}}